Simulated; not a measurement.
{"formula": "Co3Fe4(PO4)6", "space_group": "P-1", "property": "electric field gradients and quadrupole couplings", "method": {"name": "r²SCAN+U (U = 2.3 eV on Co and 2.5 eV on Fe)", "program": "dft", "known_error": "In our tests on 74 crystals, none a known magnet or with a U, 83 quadrupole couplings lay typically 10% from the measured ones, but small ones can be far off, and in four salts with nearly degenerate d orbitals Fe's Mössbauer splittings were mostly 1.6 to 3 times too large."}, "notes": ["The gradients are for atoms at rest. Vzz is the tensor's principal value of largest size. A coupling is the size of eQVzz/h, for the isotope's tabulated quadrupole moment Q (Stone, IAEA, INDC(NDS)-0833, 2021). A site's number counts its element's sites in the structure's order.", "The gradients are those of the magnetic state, whose order, uneven filling of the orbitals or slight distortion can give a site a gradient or an asymmetry that the structure's symmetry forbids. Where it makes a site's atoms differ, the largest is given. An NQR line leaves out the hyperfine field of that order, which would split it.", "The remaining notes are on the crystal's structure and ground state.", "In our tests on oxides, the gap in r²SCAN with a U missed measured ones by 0.5 eV on average, and was about as often too wide as too narrow.", "r²SCAN+U can choose the wrong magnetic order, or give one to a crystal that really has none."], "caution": "Some of these results are doubtful; see the notes after them.", "structure": {"cell": {"a": 6.354, "b": 7.927, "c": 9.314, "alpha": 104.48, "beta": 108.65, "gamma": 101.6}, "sites": [["Co", "1a", 0, 0, 0], ["Co", "2i", 0.2931, 0.8099, 0.2895], ["Fe", "2i", 0.0469, 0.7243, 0.5281], ["Fe", "2i", 0.3827, 0.4515, 0.1144], ["P", "2i", 0.0899, 0.5919, 0.8317], ["P", "2i", 0.2264, 0.1483, 0.7709], ["P", "2i", 0.3927, 0.2253, 0.3681], ["O", "2i", 0.0157, 0.1892, 0.6614], ["O", "2i", 0.0616, 0.5479, 0.6526], ["O", "2i", 0.1095, 0.7847, 0.9152], ["O", "2i", 0.1246, 0.5391, 0.1629], ["O", "2i", 0.2108, 0.9498, 0.7078], ["O", "2i", 0.2267, 0.1979, 0.9438], ["O", "2i", 0.2483, 0.2737, 0.4648], ["O", "2i", 0.2657, 0.0355, 0.2349], ["O", "2i", 0.309, 0.538, 0.9148], ["O", "2i", 0.373, 0.7746, 0.51], ["O", "2i", 0.4475, 0.3657, 0.2888], ["O", "2i", 0.4555, 0.2671, 0.7751]], "relaxed_in": "r²SCAN+U (U = 2.3 eV on Co and 2.5 eV on Fe)", "starting_structure": "a measured one from the Crystallography Open Database"}, "values": {"sites": {"Co1": {"Vzz_1e21_V_per_m2": 9.01, "asymmetry": 0.3, "Vzz_axis": "at 65° to its shortest bond (to O)", "isotope": "59Co", "quadrupole_coupling_size_MHz": 91.5, "highest_NQR_line_MHz": 19.4}, "Co2": {"Vzz_1e21_V_per_m2": -6.51, "asymmetry": 0.41, "Vzz_axis": "towards a neighbouring O", "isotope": "59Co", "quadrupole_coupling_size_MHz": 66.2, "highest_NQR_line_MHz": 13.9}, "Fe1": {"Vzz_1e21_V_per_m2": -2.59, "asymmetry": 0.07}, "Fe2": {"Vzz_1e21_V_per_m2": -4.33, "asymmetry": 0.81}, "P1": {"Vzz_1e21_V_per_m2": -2.94, "asymmetry": 0.14}, "P2": {"Vzz_1e21_V_per_m2": -1.42, "asymmetry": 0.08}, "P3": {"Vzz_1e21_V_per_m2": -0.97, "asymmetry": 0.81}, "O1": {"Vzz_1e21_V_per_m2": 9.4, "asymmetry": 0.6, "isotope": "17O", "quadrupole_coupling_size_MHz": 5.82, "highest_NQR_line_MHz": 1.65}, "O2": {"Vzz_1e21_V_per_m2": 9.14, "asymmetry": 0.81, "isotope": "17O", "quadrupole_coupling_size_MHz": 5.66, "highest_NQR_line_MHz": 1.54}, "O3": {"Vzz_1e21_V_per_m2": 9.89, "asymmetry": 0.16, "isotope": "17O", "quadrupole_coupling_size_MHz": 6.12, "highest_NQR_line_MHz": 1.83}, "O4": {"Vzz_1e21_V_per_m2": 9.01, "asymmetry": 0.72, "isotope": "17O", "quadrupole_coupling_size_MHz": 5.58, "highest_NQR_line_MHz": 1.54}, "O5": {"Vzz_1e21_V_per_m2": 10.0, "asymmetry": 0.2, "isotope": "17O", "quadrupole_coupling_size_MHz": 6.19, "highest_NQR_line_MHz": 1.84}, "O6": {"Vzz_1e21_V_per_m2": 9.02, "asymmetry": 0.78, "isotope": "17O", "quadrupole_coupling_size_MHz": 5.58, "highest_NQR_line_MHz": 1.53}, "O7": {"Vzz_1e21_V_per_m2": 10.1, "asymmetry": 0.04, "isotope": "17O", "quadrupole_coupling_size_MHz": 6.25, "highest_NQR_line_MHz": 1.87}, "O8": {"Vzz_1e21_V_per_m2": -8.62, "asymmetry": 0.94, "isotope": "17O", "quadrupole_coupling_size_MHz": 5.33, "highest_NQR_line_MHz": 1.42}, "O9": {"Vzz_1e21_V_per_m2": 9.99, "asymmetry": 0.74, "isotope": "17O", "quadrupole_coupling_size_MHz": 6.19, "highest_NQR_line_MHz": 1.71}, "O10": {"Vzz_1e21_V_per_m2": 9.07, "asymmetry": 0.76, "isotope": "17O", "quadrupole_coupling_size_MHz": 5.61, "highest_NQR_line_MHz": 1.54}, "O11": {"Vzz_1e21_V_per_m2": 10.1, "asymmetry": 0.11, "isotope": "17O", "quadrupole_coupling_size_MHz": 6.26, "highest_NQR_line_MHz": 1.87}, "O12": {"Vzz_1e21_V_per_m2": 9.4, "asymmetry": 0.78, "isotope": "17O", "quadrupole_coupling_size_MHz": 5.82, "highest_NQR_line_MHz": 1.6}}}, "ground_state": {"method": "r²SCAN+U", "program": "dft", "energy_above_hull_meV_per_atom": 0, "magnetic_order": "antiferromagnetic"}, "notes_on_the_results": {"notes": ["By Löwdin's projections, Co1's d orbitals hold 7.18 electrons, and dxy + dx²−y² − (dxz + dyz)/2 − dz² is +0.29, with z along the axis of Vzz; Co2's d orbitals hold 7.21 electrons, and dxy + dx²−y² − (dxz + dyz)/2 − dz² is −0.20, with z along the axis of Vzz. These counts move charge from anions to cations, so they compare only between sites with like neighbours, and to about 0.03 electron. A positive imbalance makes Vzz more positive, but uneven p orbitals, which aren't counted, often outweigh it.", "Where the asymmetry is near 1, Vzz's sign and axis say little.", "The remaining notes are on the crystal's structure and ground state.", "The electrons with a U may settle in several states, and this is the lowest that a search found in this cell."]}, "run_times": {"this_property": ["r²SCAN+U single point with electric field gradients (74 atoms, 48 k-points, spin-polarised): 3.5 min on 16 vCPUs (AMD EPYC).", "r²SCAN+U single point (74 atoms, 48 k-points, spin-polarised): 4.5 min on 16 vCPUs (AMD EPYC).", "Together these used 2.1 vCPU-hours."]}}